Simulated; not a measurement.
{"title": "Ligand's removal by a reducing agent's fragment, on bare Ru(0001): first SiMe₃Cl dissociates at its bond to Cl; and in this step the two parts join again and leave", "sort": "ligand's removal by a reducing agent's fragment", "process": "Steps of this sort occur in the reducing step of a metal's deposition. These molecules and this surface are one of many combinations that were calculated for comparison, and need not be a working process.", "equation": "Cl* + SiMe₃* → SiMe₃Cl", "notation": "A star marks what is bound to the surface. Me is methyl.", "surface": "bare Ru(0001), carrying the product of SiMe₃Cl → SiMe₃* + Cl*. Its Si atom is bonded to three Ru of the face's own", "molecules": ["SiMe₃Cl, chlorotrimethylsilane"], "series": [{"series": "on several surfaces: first SiMe₃Cl dissociates at its bond to Cl; and in this step the two parts join again and leave", "what_changes": "the surface", "here": "bare Ru(0001)"}, {"series": "on bare Ru(0001): first SiMe₃L dissociates at its bond to L; and in this step the two parts join again and leave", "what_changes": "the ligand L", "here": "Cl"}, {"series": "on bare Ru(0001): first a precursor of Si dissociates at its bond to Cl; and in this step the two parts join again and leave", "what_changes": "the rest of the precursor", "here": "SiMe₃Cl"}], "method": {"slab": "The slab was cut from the bulk crystal, with 4 atomic layers. The lowest 2 are held at the bulk's places. The cell has r²SCAN+rVV10's own lattice constants. For this record DFT relaxed all but the 32 held atoms of the slab's 78 (Ru₆₄SiC₃H₉Cl), in a periodic cell of 10.79 by 10.79 Å at 120° (1.01 nm²) that is 25 Å high.", "dft": "Plane-wave PAW DFT in our DFT code, with a cutoff of 510 eV (around which the plane waves fade out), a 3×3 mesh of k-points shifted from Γ by 0.5 and 0.5 of a step, Gaussian smearing of 0.2 eV and a dipole correction. Each gas is one molecule in a box, at the same cutoff. Structures were converged on r²SCAN+rVV10's own forces, to 0.03 eV/Å unless a doubt says otherwise, by our optimiser, in which a learned potential only chooses the next point. Each energy is then a single point with a search for lower electronic states, magnetic ones included. The values in rev-vdW-DF2 and RPBE are such single points on r²SCAN+rVV10's structures, and not those methods' own minima or saddles. RPBE has no dispersion term, so can put a state that dispersion binds, as it does a large adsorbed molecule, far too high.", "search": "Paths were searched with the potential PET-MAD (PET-MAD-S 1.6, learned from r²SCAN without spin), with D3(BJ) added. From 1 choice of reacting atoms it relaxed 191 poses with the bonds half made, tried to climb from 5 of them to saddles, and drove the bonds from 20 other starts, and found 21 paths, repeats included. A second learned potential made 120 further searches for saddles. 6 of the lowest paths were then tried in DFT. The record gives one that runs downhill from the gas if there is one, and otherwise the lowest, preferring those without side reactions. Each saddle has a negative curvature in DFT, and was followed down on both sides. A lower path, or another reaction altogether, may exist.", "zero_point_terms": "They are harmonic, from the vibrations of 20 atoms at and around the reacting bonds, with all the others held. Each is for r²SCAN+rVV10's own states, and needn't suit a method whose value is between others.", "warnings": "The optimiser's points go through the program's interface for dynamics, which can warn of a trajectory's energy whenever the search jumps to an unrelated structure. A real change of electronic state at a given structure shows against its single point, and is then listed as a doubt."}, "known_errors": ["This sort of step hasn't been checked against measurements. Where 17 of our saddles' energies from the gas were set against experiments, mostly for small molecules on silicon and metals, r²SCAN+rVV10 was off by 0.38 eV on average (70% of their mean size), and too low in 16. On the same structures the error was 0.30 eV (55%) in rev-vdW-DF2, 0.28 eV (51%) in RPBE.", "In 97 random steps of this kind, searched with one potential, a second search with twice the tries found a path more than 0.1 eV lower, or one with no barrier, in 16, where barriers averaged 0.9 eV. Three slower ones hadn't ended, and neither search can find a mechanism that wasn't among its routes.", "On our structures, mostly of non-metals, VASP's single points repeated 133 of r²SCAN+rVV10's barriers to 0.008 eV on average (1% of their mean size), and 159 reaction energies to 0.012 eV (1%). A finer k-mesh moved such values by under 0.01 eV on average (under 1%), and by 0.17 eV at most.", "Energies are electronic ones, extrapolated to no smearing, with no zero-point, thermal or entropy terms and no spin–orbit coupling. They hold for this slab and coverage, and the slab's size wasn't varied for this case."], "doubts": ["Some of these results are doubtful; see the notes after them."], "reacting_bonds": {"site_and_mechanism": "from neighbouring sites", "bonds_to_form": ["Si65–Cl78"], "bonds_free_to_break_or_stay": ["Si65–Ru54", "Si65–Ru58", "Si65–Ru59", "Cl78–Ru55", "Cl78–Ru56", "Cl78–Ru60", "C66–Ru54", "C70–Ru59"]}, "outcome": "One saddle was found on the path. The path's largest rise is from the surface before the step to the products apart.", "values": [{"quantity": "barrier", "definition": "The energy of the saddle less that of the surface before the step.", "eV": {"r²SCAN+rVV10": 2.08, "rev-vdW-DF2": 1.83, "RPBE": 1.4}, "agreement": "The slab's 2 methods with dispersion span 0.25 eV, or 12% of r²SCAN+rVV10's value.", "zero_point_term_to_add_eV": {"r²SCAN+rVV10": 0.01}}, {"quantity": "reverse barrier", "definition": "The energy of the saddle less that of the path's end.", "eV": {"r²SCAN+rVV10": 0.62, "rev-vdW-DF2": 0.61, "RPBE": 0.92}, "agreement": "The slab's 2 methods with dispersion span 0.01 eV, or 2% of r²SCAN+rVV10's value.", "zero_point_term_to_add_eV": {"r²SCAN+rVV10": -0.02}}, {"quantity": "largest rise", "definition": "Each method's own largest rise from one state to a later one, between the reactants and the products, among the states that it calculated. In r²SCAN+rVV10 it's from the surface before the step to the products apart.", "eV": {"r²SCAN+rVV10": 2.32, "rev-vdW-DF2": 1.9, "RPBE": 1.4}, "agreement": "The slab's 2 methods with dispersion span 0.42 eV, or 18% of r²SCAN+rVV10's value.", "zero_point_term_to_add_eV": {"r²SCAN+rVV10": 0.03}}, {"quantity": "reaction energy", "definition": "The energy of the products apart less that of the surface before the step. It's negative where the step releases energy. The surface after was relaxed from this path's end, and may not be in its lowest form.", "eV": {"r²SCAN+rVV10": 2.32, "rev-vdW-DF2": 1.9, "RPBE": 0.15}, "agreement": "The slab's 2 methods with dispersion agree on the sign, and span 0.42 eV, or 18% of r²SCAN+rVV10's value. RPBE, without dispersion, has the same sign as r²SCAN+rVV10.", "zero_point_term_to_add_eV": {"r²SCAN+rVV10": 0.03}}, {"quantity": "reaction energy before anything leaves", "definition": "The energy of the path's end less that of the surface before the step.", "eV": {"r²SCAN+rVV10": 1.46, "rev-vdW-DF2": 1.22, "RPBE": 0.49}, "agreement": "The slab's 2 methods with dispersion agree on the sign, and span 0.24 eV, or 16% of r²SCAN+rVV10's value. RPBE, without dispersion, has the same sign as r²SCAN+rVV10.", "zero_point_term_to_add_eV": {"r²SCAN+rVV10": 0.03}}, {"quantity": "desorption energy of what leaves", "definition": "The energy of the products apart less that of the path's end. It includes the surface's relaxation afterwards, and no barrier to it was searched for.", "eV": {"r²SCAN+rVV10": 0.86, "rev-vdW-DF2": 0.68, "RPBE": -0.34}, "agreement": "The slab's 2 methods with dispersion agree on the sign, and span 0.18 eV, or 21% of r²SCAN+rVV10's value. RPBE, without dispersion, has the opposite sign to r²SCAN+rVV10.", "zero_point_term_to_add_eV": {"r²SCAN+rVV10": 0.0}}], "rate_constants": {"about": "log₁₀ of rates in s⁻¹ over one saddle at one site, by harmonic transition-state theory. Each takes its method's energies, and r²SCAN+rVV10's quantum vibrations of the atoms that the zero-point terms cover, with those under 50 cm⁻¹ raised to that. The spread is that of the methods with dispersion. It isn't the whole error, since tunnelling, other paths, anharmonic motion and the other atoms' entropy are left out. None is given where a barrier is too low for the theory, or from a molecule that the method binds by under 3kT. They haven't been checked against measurements, and aren't rates of growth or etching.", "tables": [{"of": "From the surface before the step over the saddle. The products lie above this saddle, so the whole step can be far slower.", "rates": [{"celsius": 100, "log10_per_second": {"r²SCAN+rVV10": -14.2, "rev-vdW-DF2": -10.8, "RPBE": -5.0}, "spread_in_decades": 3.4}, {"celsius": 200, "log10_per_second": {"r²SCAN+rVV10": -8.1, "rev-vdW-DF2": -5.4, "RPBE": -0.8}, "spread_in_decades": 2.7}, {"celsius": 300, "log10_per_second": {"r²SCAN+rVV10": -4.1, "rev-vdW-DF2": -1.9, "RPBE": 1.9}, "spread_in_decades": 2.2}, {"celsius": 400, "log10_per_second": {"r²SCAN+rVV10": -1.3, "rev-vdW-DF2": 0.5, "RPBE": 3.8}, "spread_in_decades": 1.8}]}, {"of": "Backwards from the path's end over the saddle. The molecule can desorb instead, so this doesn't rank gases by how readily they react.", "rates": [{"celsius": 100, "log10_per_second": {"r²SCAN+rVV10": 4.1, "rev-vdW-DF2": 4.3, "RPBE": null}, "spread_in_decades": 0.2}, {"celsius": 200, "log10_per_second": {"r²SCAN+rVV10": 5.8, "rev-vdW-DF2": 6.0, "RPBE": null}, "spread_in_decades": 0.2}, {"celsius": 300, "log10_per_second": {"r²SCAN+rVV10": 7.0, "rev-vdW-DF2": 7.1, "RPBE": null}, "spread_in_decades": 0.1}, {"celsius": 400, "log10_per_second": {"r²SCAN+rVV10": 7.8, "rev-vdW-DF2": 7.9, "RPBE": null}, "spread_in_decades": 0.1}]}]}, "notes": ["Where two minima follow each other on the path, the saddle between them wasn't located. They can differ in conformation or in bonding.", "A separate search over sites and conformers found no product of this equation alone that lies more than 0.05 eV below this path's."], "states": {"about": "All of these are r²SCAN+rVV10's, unless a key names another method. An atom's number is its place in the cell, and a bonded neighbour is any atom within about 1.3 times the sum of the covalent radii, which at a saddle can be a mere contact. Energies count from the surface before the step, with any arriving gas far away. An imaginary wavenumber is from DFT's curvature along a direction that the optimiser's model gave, so its size is a lower limit. Where a molecule has no bound empty level, its LUMO is a state of its box. A d band's centre is taken from 10 eV below the Fermi level to 5 eV above. The dipole is the whole cell's, and is positive where its positive end is on top.", "in_order": [{"state": "the surface before the step", "is": "a minimum", "energy_eV": 0.0, "lengths_Å": {"Si65–Cl78": 4.52, "Si65–Ru54": 2.68, "Si65–Ru58": 2.42, "Si65–Ru59": 2.71, "Cl78–Ru55": 2.49, "Cl78–Ru56": 2.46, "Cl78–Ru60": 2.51, "C66–Ru54": 2.49, "C70–Ru59": 2.52}, "bonded_neighbours_Å": {"Ru54": "C66 2.49, 9 Ru at 2.62 to 2.75, Si65 2.68", "Ru55": "Cl78 2.49, 9 Ru at 2.56 to 2.77", "Ru56": "Cl78 2.46, 9 Ru at 2.58 to 2.74", "Ru58": "Si65 2.42, 9 Ru at 2.59 to 2.74", "Ru59": "C70 2.52, 9 Ru at 2.61 to 2.77, Si65 2.71", "Ru60": "Cl78 2.51, 9 Ru at 2.56 to 2.74", "Si65": "C74 1.89, C70 1.92, C66 1.93, Ru58 2.42, Ru54 2.68, Ru59 2.71", "C66": "H68 1.09, H69 1.09, H67 1.13, Si65 1.93, Ru54 2.49", "C70": "H72 1.09, H71 1.09, H73 1.12, Si65 1.92, Ru59 2.52", "Cl78": "Ru56 2.46, Ru55 2.49, Ru60 2.51"}, "bader_charges_e": {"Ru54": 0.03, "Ru55": 0.09, "Ru56": 0.08, "Ru58": -0.26, "Ru59": 0.04, "Ru60": 0.07, "Si65": 2.23, "C66": -0.76, "C70": -0.76, "Cl78": -0.51}, "work_function_eV": 4.33, "d_band_centres_from_the_fermi_level_eV": {"Ru54": -1.78, "Ru55": -1.77, "Ru56": -1.8, "Ru58": -1.77, "Ru59": -1.76, "Ru60": -1.78}, "dipole_e_Å": 0.46}, {"state": "the path's start", "is": "a minimum", "energy_eV": 0.0, "lengths_Å": {"Si65–Cl78": 4.52, "Si65–Ru54": 2.68, "Si65–Ru58": 2.42, "Si65–Ru59": 2.71, "Cl78–Ru55": 2.49, "Cl78–Ru56": 2.46, "Cl78–Ru60": 2.51, "C66–Ru54": 2.5, "C70–Ru59": 2.53}}, {"state": "intermediate 1", "is": "a minimum", "energy_eV": 0.64, "lengths_Å": {"Si65–Cl78": 3.19, "Si65–Ru54": 3.18, "Si65–Ru58": 2.51, "Si65–Ru59": 2.53, "Cl78–Ru55": 2.46, "Cl78–Ru56": 3.48, "Cl78–Ru60": 2.38, "C66–Ru54": 3.18, "C70–Ru59": 3.52}, "other_bonds_since_the_reactants": "Ru58–C74 and Ru59–Cl78 formed"}, {"state": "the saddle", "is": "a saddle", "energy_eV": 2.08, "lengths_Å": {"Si65–Cl78": 2.38, "Si65–Ru54": 4.02, "Si65–Ru58": 3.96, "Si65–Ru59": 3.31, "Cl78–Ru55": 2.51, "Cl78–Ru56": 3.73, "Cl78–Ru60": 2.58, "C66–Ru54": 3.83, "C70–Ru59": 4.5}, "angles_deg": {"Ru54–Si65–Cl78": 65, "Ru58–Si65–Cl78": 89, "Ru59–Si65–Cl78": 49, "Ru55–Cl78–Si65": 126, "Ru56–Cl78–Si65": 170, "Ru60–Cl78–Si65": 141}, "imaginary_wavenumber_per_cm": 156, "bonded_neighbours_Å": {"Ru54": "9 Ru at 2.54 to 2.74", "Ru55": "Cl78 2.51, 9 Ru at 2.58 to 2.73", "Ru56": "9 Ru at 2.55 to 2.73", "Ru58": "9 Ru at 2.56 to 2.73", "Ru59": "Cl78 2.50, 9 Ru at 2.61 to 2.74", "Ru60": "9 Ru at 2.57 to 2.73, Cl78 2.58", "Si65": "C66 1.85, C70 1.86, C74 1.86, Cl78 2.38", "C66": "H69 1.09, H68 1.10, H67 1.10, Si65 1.85", "C70": "H72 1.09, H71 1.09, H73 1.09, Si65 1.86", "Cl78": "Si65 2.38, Ru59 2.50, Ru55 2.51, Ru60 2.58"}, "bader_charges_e": {"Ru54": -0.07, "Ru55": 0.03, "Ru56": -0.07, "Ru58": -0.04, "Ru59": -0.04, "Ru60": 0.01, "Si65": 2.74, "C66": -0.79, "C70": -0.77, "Cl78": -0.67}, "work_function_eV": 3.72, "dipole_e_Å": 0.81}, {"state": "the path's end", "is": "a minimum", "energy_eV": 1.46, "lengths_Å": {"Si65–Cl78": 2.14, "Si65–Ru54": 4.25, "Si65–Ru58": 4.22, "Si65–Ru59": 4.06, "Cl78–Ru55": 3.75, "Cl78–Ru56": 5.17, "Cl78–Ru60": 3.53, "C66–Ru54": 3.57, "C70–Ru59": 5.53}, "bonded_neighbours_Å": {"Ru54": "9 Ru at 2.56 to 2.73", "Ru55": "9 Ru at 2.55 to 2.73", "Ru56": "9 Ru at 2.57 to 2.70", "Ru58": "9 Ru at 2.56 to 2.73", "Ru59": "Cl78 2.54, 9 Ru at 2.61 to 2.73", "Ru60": "9 Ru at 2.55 to 2.74", "Si65": "C74 1.85, C66 1.85, C70 1.86, Cl78 2.14", "C66": "H69 1.09, H68 1.09, H67 1.10, Si65 1.85", "C70": "H72 1.09, H71 1.09, H73 1.09, Si65 1.86", "Cl78": "Si65 2.14, Ru59 2.54"}, "bader_charges_e": {"Ru54": -0.06, "Ru55": -0.06, "Ru56": -0.08, "Ru58": -0.06, "Ru59": 0.04, "Ru60": -0.05, "Si65": 2.93, "C66": -0.8, "C70": -0.76, "Cl78": -0.76}, "work_function_eV": 3.84, "dipole_e_Å": 0.75, "other_bonds_since_the_reactants": "Ru59–Cl78 formed"}, {"state": "the surface after the step", "is": "a minimum", "bonded_neighbours_Å": {"Ru54": "9 Ru at 2.57 to 2.70", "Ru55": "9 Ru at 2.57 to 2.70", "Ru56": "9 Ru at 2.57 to 2.70", "Ru58": "9 Ru at 2.57 to 2.70", "Ru59": "9 Ru at 2.57 to 2.70", "Ru60": "9 Ru at 2.57 to 2.70"}, "bader_charges_e": {"Ru54": -0.06, "Ru55": -0.06, "Ru56": -0.06, "Ru58": -0.06, "Ru59": -0.06, "Ru60": -0.06}, "work_function_eV": 5.15, "dipole_e_Å": 0.02}, {"state": "the leaving gas", "is": "a molecule of SiC₃H₉Cl", "lengths_Å": {"Si65–Cl78": 2.08}, "bonded_neighbours_Å": {"Si65": "C74 1.86, C66 1.86, C70 1.86, Cl78 2.08", "C66": "H67 1.09, H69 1.09, H68 1.09, Si65 1.86", "C70": "H73 1.09, H72 1.09, H71 1.09, Si65 1.86", "Cl78": "Si65 2.08"}, "bader_charges_e": {"Si65": 2.96, "C66": -0.75, "C70": -0.75, "Cl78": -0.81}, "homo_lumo_gap_eV": {"r²SCAN+rVV10": 7.07}}]}, "structures": {"about": "Positions in Å of the reacting groups and the atoms that hold them, with the vacuum along +z. The slab is periodic in its plane, so two bonded atoms may be printed a cell apart. The minima and saddles are r²SCAN+rVV10's.", "the path's start": "Ru54 2.68 3.10 12.38; Ru55 1.31 5.47 12.31; Ru56 -0.01 7.80 12.31; Ru58 5.42 3.09 12.32; Ru59 4.08 5.46 12.38; Ru60 2.67 7.81 12.31; Si65 4.34 3.68 14.41; C66 2.60 3.01 14.87; H67 1.74 2.82 14.16; H68 2.74 2.04 15.36; H69 2.16 3.73 15.56; C70 4.32 5.54 14.89; H71 5.31 5.78 15.29; H72 4.09 6.40 14.21; H73 3.56 5.66 15.67; C74 5.43 2.93 15.75; H75 5.45 1.84 15.66; H76 6.45 3.29 15.67; H77 5.03 3.19 16.74; Cl78 1.29 7.02 14.25", "the saddle": "Ru54 2.69 3.07 12.30; Ru55 1.33 5.45 12.32; Ru56 -0.03 7.81 12.29; Ru58 5.39 3.10 12.30; Ru59 4.05 5.44 12.37; Ru60 2.69 7.81 12.31; Si65 4.10 4.82 15.62; C66 2.76 3.63 16.09; H67 2.56 2.93 15.27; H68 3.11 3.03 16.94; H69 1.83 4.12 16.36; C70 4.40 6.24 16.79; H71 5.01 7.00 16.31; H72 3.47 6.70 17.14; H73 4.96 5.87 17.66; C74 5.72 3.93 15.40; H75 5.65 3.04 14.77; H76 6.53 4.56 15.04; H77 5.98 3.58 16.42; Cl78 2.66 6.19 14.31", "the path's end": "Ru54 2.68 3.10 12.30; Ru55 1.32 5.46 12.30; Ru56 0.00 7.79 12.30; Ru58 5.40 3.09 12.30; Ru59 4.04 5.45 12.35; Ru60 2.67 7.81 12.30; Si65 4.09 4.11 16.18; C66 2.58 3.10 15.87; H67 2.64 2.57 14.91; H68 2.48 2.33 16.65; H69 1.67 3.70 15.86; C70 4.07 4.92 17.85; H71 4.92 5.60 17.98; H72 3.15 5.50 18.00; H73 4.12 4.16 18.64; C74 5.67 3.21 15.85; H75 5.65 2.70 14.88; H76 6.54 3.87 15.86; H77 5.82 2.43 16.61; Cl78 4.03 5.80 14.87"}, "notes_on_the_results": {"doubts": ["Intermediate 1 lies 0.64 eV above the path's start. No path up to it was converged, so a higher saddle may lie there.", "Another proposed path, which might be lower, came to nothing in DFT. It reacted in another way first."]}, "run_times": ["search for the lowest product with the learned potential PET-MAD and D3(BJ), 2 runs (78 atoms): 79 to 626 s each on 16 vCPUs (AMD EPYC).", "first guesses at the step's saddles with the learned potential PET-MAD and D3(BJ), 2 runs (78 atoms): 259 to 525 s each on 16 vCPUs (AMD EPYC, Intel Xeon).", "relaxations with a learned potential, and not DFT, 2 runs (64 to 78 atoms): 3 to 50 s each on one shared H100.", "checks of the proposed structures with the learned potential PET-MAD and D3(BJ), 3 runs (78 atoms): 21 to 117 s each on 8 vCPUs (AMD EPYC, Intel Xeon).", "r²SCAN+rVV10 relaxation in our DFT code, with the learned potential PET-MAD choosing the steps, 9 runs (64 to 78 atoms): 63 to 461 s each on 16 vCPUs (AMD EPYC).", "r²SCAN+rVV10 single point in our DFT code, with a search for lower electronic states, 13 runs (64 to 78 atoms): 371 to 1,169 s each on 16 vCPUs (AMD EPYC, Intel Xeon).", "r²SCAN+rVV10 relaxation of a molecule in our DFT code, with the learned potential PET-MAD choosing the steps, 3 runs (14 atoms): 22 to 39 s each on 8 vCPUs (AMD EPYC, Intel Xeon).", "r²SCAN+rVV10 single point of a molecule in our DFT code, with a search for lower electronic states, 3 runs (14 atoms): 30 to 49 s each on 8 vCPUs (AMD EPYC, Intel Xeon).", "search for the step's paths with the learned potential PET-MAD and D3(BJ) (78 atoms): 3,178 s on 16 vCPUs (AMD EPYC).", "searches for saddles and their ends with a learned potential, and not DFT, 3 runs (78 atoms): 10 to 104 s each on one shared H100.", "turning groups about their bonds, with no energies: 3 s on 4 vCPUs (Intel Xeon).", "r²SCAN+rVV10 search for saddles and their ends in our DFT code, with the learned potential PET-MAD choosing the steps (78 atoms): 28,736 s on 16 vCPUs (AMD EPYC).", "rev-vdW-DF2 single point of a molecule in our DFT code, with a search for lower electronic states (14 atoms): 43 s on 8 vCPUs (Intel Xeon).", "RPBE single point of a molecule in our DFT code, with a search for lower electronic states (14 atoms): 26 s on 8 vCPUs (Intel Xeon).", "rev-vdW-DF2 single point in our DFT code, with a search for lower electronic states (78 atoms): 546 s on 16 vCPUs (AMD EPYC).", "RPBE single point in our DFT code, with a search for lower electronic states (78 atoms): 429 s on 16 vCPUs (AMD EPYC).", "rev-vdW-DF2 single points on 3 structures in our DFT code, with a search for lower electronic states (78 atoms): 820 s on 16 vCPUs (AMD EPYC).", "RPBE single points on 3 structures in our DFT code, with a search for lower electronic states (78 atoms): 1,174 s on 16 vCPUs (AMD EPYC).", "r²SCAN+rVV10 force constants by finite differences in our DFT code, 4 runs (64 to 78 atoms): 1,228 to 6,631 s each on 16 vCPUs (AMD EPYC, Intel Xeon).", "r²SCAN+rVV10 force constants by finite differences in our DFT code (14 atoms): 703 s on 8 vCPUs (Intel Xeon)."]}